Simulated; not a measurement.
{"formula": "Bi2CdHfO6", "space_group": "R3", "property": "relaxed structure and formation energy", "method": {"name": "r²SCAN", "program": "dft", "known_error": "On oxides and halides in our tests, it missed measured formation enthalpies by 0.07 eV per atom and volumes by 1% on average. Its competing phases and elements may have used any of our builds. Put on one zero, their energies agreed within 0.13 meV per atom in nine of ten, but about one magnetic run in fifty ended in another state."}, "notes": ["A learned potential took the relaxation's first steps, and DFT finished it. No distortion of lower symmetry was looked for, except any that an order of spins or orbitals brings, so the crystal may be unstable against one.", "The values with spin–orbit coupling rest on a further run, with no atom moved. All the others leave it out. In our tests on four compounds of Pb, formation energies lay 0.12 eV per atom below measured enthalpies on average without the coupling, and 0.03 below with it.", "The hull is built from a list of measured and predicted phases of these elements, in the same method. Most of those were relaxed by a learned potential and then loosely by DFT, which in a few left the potential's cell as it was.", "In our tests the cohesive energies of 22 transition metals missed by 0.4 eV per atom on average, and a compound carries its elements' errors in proportion.", "Without spin–orbit coupling, which lowers free atoms of Tl, Pb, Bi and Po, the cohesive energy is too high.", "A label such as Bi1 counts that element's sites, in the structure's order.", "Our list of phases has no other structure of this formula, so none was compared.", "With spin–orbit coupling a gap in r²SCAN is usually too narrow, so it needn't be nearer the real one than the gap without."], "structure": {"cell": {"a": 5.886, "c": 14.72}, "sites": [["Bi", "3a", 0, 0, 0], ["Bi", "3a", 0, 0, 0.4991], ["Cd", "3a", 0, 0, 0.2213], ["Hf", "3a", 0, 0, 0.7117], ["O", "9b", 0.0844, 0.3459, 0.7703], ["O", "9b", 0.0867, 0.6987, 0.2749]], "relaxed_in": "r²SCAN", "before_relaxation": {"source": "a calculated one from the Alexandria database", "space_group": "R3", "cell": {"a": 5.903, "c": 15.009}, "sites": [["Bi", "3a", 0, 0, 0], ["Bi", "3a", 0, 0, 0.4986], ["Cd", "3a", 0, 0, 0.2207], ["Hf", "3a", 0, 0, 0.7108], ["O", "9b", 0.0703, 0.3402, 0.7707], ["O", "9b", 0.0789, 0.6911, 0.2767]]}}, "values": {"formation_energy_eV_per_atom": -1.994, "energy_above_hull_meV_per_atom": 44, "cohesive_energy_eV_per_atom": 4.9, "band_gap_eV": 3.41, "gap_is_direct": false, "least_direct_gap_eV": 3.6, "density_g_per_cm3": 9.08, "volume_Å3_per_atom": 14.72, "magnetic_order": "none", "formation_energy_with_spin_orbit_eV_per_atom": -1.899, "band_gap_with_spin_orbit_eV": 2.94, "least_direct_gap_with_spin_orbit_eV": 3.08, "dimensions_of_bonding": 3, "is_polar": true, "nearest_neighbours_Å": {"Hf–O": 2.03, "Cd–O": 2.22, "Bi–O": 2.23}, "neighbours": {"Bi1": "6 O (3 at 2.30 and 3 at 2.48 Å)", "Bi2": "6 O (3 at 2.23 and 3 at 2.59 Å)", "Cd": "6 O (3 at 2.22 and 3 at 2.44 Å) [CdO₆ octahedron, angles 75 to 108°]", "Hf": "6 O (3 at 2.03 and 3 at 2.18 Å) [HfO₆ octahedron, angles 76 to 103°]", "O1": "1 Hf at 2.03 Å, 2 Bi at 2.30 and 2.59 Å and 1 Cd at 2.44 Å", "O2": "1 Hf at 2.18 Å, 1 Cd at 2.22 Å and 2 Bi at 2.23 and 2.48 Å"}, "shortest_distances_of_other_pairs_Å": {"Bi–Hf": 3.13, "Bi–Cd": 3.26}, "lowest_mixture_of_other_formulas": [{"formula": "Bi2CdO4", "space_group": "I4_1/amd", "share_of_atoms": 0.7, "formation_energy_eV_per_atom": -1.282, "structure_is_from": "the Materials Project"}, {"formula": "HfO2", "space_group": "P2_1/c", "share_of_atoms": 0.3, "formation_energy_eV_per_atom": -3.802, "structure_is_from": "the Materials Project"}], "energy_above_that_mixture_meV_per_atom": 44}, "notes_on_the_results": {"notes": ["Through its 6 O, Bi1 shares a face with 1 Cd, edges with 3 Hf, and corners with 6 Bi (Bi–O–Bi 118 to 126°) and 3 Cd. Through its 6 O, Bi2 shares a face with 1 Hf, edges with 3 Cd, and corners with 6 Bi (Bi–O–Bi 118 to 126°) and 3 Hf. Through its 6 O, Cd shares a face with 1 Bi, edges with 3 Bi, and corners with 3 Bi and 6 Hf. Through its 6 O, Hf shares a face with 1 Bi, edges with 3 Bi, and corners with 3 Bi and 6 Cd.", "The formation energy is relative to rhombohedral Bi, hcp Cd, hcp Hf and O₂ molecules.", "No moments survive from a start with parallel spins.", "The band gap is indirect, from a point near k = (0.19, 0.18, 1.4) to the zone-boundary point k = (0, 0.5, 1). The least direct gap lies at the zone-boundary point k = (0, 0.5, 1). Here k is in the reciprocal axes of the conventional cell.", "Without spin–orbit coupling, a wide gap in r²SCAN of an oxide of Bi is typically within about 10% of the measured edge of absorption."]}, "run_times": {"relaxation_and_ground_state": ["The learned potential PET-MAD, first guess at the structure, which DFT may not use (10 atoms): 19 s on 4 vCPUs (AMD EPYC).", "r²SCAN single point, 3 runs (10 atoms): from 5 s (50 k-points) to 9 s (320 k-points) on 4 vCPUs (AMD EPYC), summing to 22 s.", "r²SCAN relaxation (10 atoms, 4×4×4 k-mesh, 8 steps): 20 s on 4 vCPUs (Intel Xeon).", "r²SCAN single point with band energies, 4 runs (10 atoms, 4×4×4 k-mesh): from 8 s (bands at 30 k-points) to 19 s (bands at 53 k-points) on 4 vCPUs, summing to 54 s.", "r²SCAN+SOC single point with band energies, 2 runs (10 atoms, 50 k-points): 7 s (bands at 11 k-points) and 17 s (with a search for the band edges over many further k-points) on 16 vCPUs (Intel Xeon).", "Together these used 14 vCPU-minutes."]}}